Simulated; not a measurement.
{"film": "amorphous In–Ga oxide (In:Ga = 1:5)", "defect": "an oxygen vacancy", "method": "Plane-wave PAW DFT in VASP 6.6.1, with the potentials In_d, Ga_d_GW, Zn, O and H, at 450 eV, in a periodic amorphous cell of about 72 metal atoms, made self-consistent at the one k-point (¼, ¼, ¼). Each run begins with a rough one in PBEsol, which in a charged cell gives a BRMIX warning, as it starts from neutral atoms. Every run is a single point at a structure that r²SCAN relaxed in our DFT code, in a cell that a learned potential had quenched. A defect's structure is a minimum from a search about one site. It needn't be the lowest there, nor its charge the stable one. The cell has one defect for about 100 O, and a uniform background cancels any charge. Its O are matched to the perfect film's by the least movement, which also names any vacant site, and a distance from the defect is from the nearest of that site and its H. The O K edge is the absorption of X-rays by one O's 1s electron, in the dipole approximation, as the mean of three polarisations. The cell is made self-consistent, without spin, with a whole 1s electron or half of one taken from that O and from the cell, in the meta-GGA r²SCAN or LAK. With that density held, the empty levels are found at four special k-points. A line's energy is its level, plus the cost in total energy of the whole hole in the same functional, plus one constant for each method, which puts crystalline ZnO's highest peak at 537.6 eV, the median of seven published spectra, which span 1.1 eV. Lines are Gaussians, 1 eV wide at half height, and there are no vibrations or excitations of a second electron. Everything is for 528 to 548 eV. The edge is where the cross-section first reaches 0.25 Mb, the mean energy is weighted by it, and a peak is a maximum that stands out by 3% of the highest. An initial-state shift is the depth of r²SCAN's 1s level with no hole, less the mean in the perfect cell. For that, the levels of the half of the atoms that lie furthest from the defect are aligned with the perfect cell's. The O is the hydroxyl's, or at a vacancy the one within 4 Å whose level the vacancy changes most, up or down. It's compared with the O at the same site of the perfect film. A film's spectrum would be the mean over all its O. The initial-state shifts aren't corrected for the charged defect's periodic images or background. In, Ga and Zn count as bonded to O within 2.65, 2.35 and 2.5 Å, and to H within 2.45, 2.2 and 2.25, and H to O within 1.3.", "film's_making": "The film is modelled by 8 cubic, periodic and stoichiometric cells of 180 atoms, with no surface and no hydrogen of their own. A learned potential cooled each from a melt, at 10 K/ps from 1,900 to 700 K, at no pressure. r²SCAN relaxed the cells to zero pressure, though a cube keeps a shear stress of about 1 GPa, and aged them: it put a vacancy (neutral, and +2) or a proton at each O, or a hydride beside each metal atom, relaxed, undid that and relaxed again, and kept any form that was over 0.04 eV lower with no O–O or metal–metal bond. A wider search can still find lower ones. A sputtered or ALD film isn't made so, and its structure may differ.", "known_errors": "At three sites in r²SCAN with a whole hole, a 3×3×3 mesh in place of the four k-points changed the cross-section by 1% on average, and moved the edge and peaks by at most 0.1 eV, though a faint peak can come or go. No larger cell was tried, and no second code has repeated a spectrum.", "lab_check": "Six measured peaks of crystalline β-Ga₂O₃, In₂O₃ and Mg(OH)₂ were compared with our nearest ones. On the scale that we had fixed beforehand, from the highest peaks of ZnO and MgO, r²SCAN's with a whole hole were 1.0 eV off on average, or 30% of the peaks' spacing, which misses our bar of 15%. That matched different peaks of MgO, so after seeing the spectra we set the scale here on ZnO alone. On it the miss is 0.5 eV (15%) with a whole hole in either functional, which is no fresh test. Half a hole does as well on the oxides, but gives no separate first peak in the hydroxide. The heights weren't checked, and we found no measured spectrum of a film like these or of a defect.", "series": "O K edges: oxygen vacancies in amorphous In–Ga oxide (In:Ga = 1:5)", "cell": {"name": "cell 1, site 114, from a later search", "atoms_with_no_defect": "In12 Ga60 O108", "side_Å": 12.97, "film's_density_g/cm³": 5.5}, "charge": "+2", "metals_about_the_vacant_site_in_the_perfect_film": "Ga3", "atoms_within_4_Å_of_the_defect_or_described_below,_by_their_numbers_in_this_cell,_xyz_in_Å": "the vacant site: 0.00 0.00 0.00; O 120: 1.11 0.63 0.71; Ga 36: 1.42 -0.30 -0.88; O 87: -0.05 -0.20 -2.01; Ga 38: 0.09 -0.05 2.05; Ga 52: -1.47 0.82 -1.37; O 146: 1.01 -2.10 -0.68; O 104: -2.19 -0.87 -0.78; Ga 12: -0.74 -1.95 -1.39; O 108: -0.50 2.41 -1.30; O 114: -1.66 0.31 2.36; O 172: 0.26 -1.92 2.30; O 92: -2.65 1.70 -0.07; Ga 19: 1.73 2.67 0.77; O 148: 2.11 2.53 -1.08; O 130: 3.07 -0.12 -1.63; O 142: -1.29 -3.26 -0.04; O 99: 0.08 3.24 1.36; Ga 39: -0.24 -3.47 1.47; O 147: 1.21 0.03 3.62; In 3: -3.62 0.40 1.21; In 11: -1.57 3.67 -0.04", "about_this_form": ["A wider search in r²SCAN has since found a lower form at this site and charge."], "O": "atom 147", "is": "the most changed O within 4 Å", "neighbours_(and_how_many_O_each_metal_has)": "Ga at 1.88 Å (4 O), Ga at 1.90 Å (4 O), Ga at 1.93 Å (4 O)", "from_the_defect_Å": 3.81, "in_the_perfect_film": "Ga at 1.83 Å (4 O), Ga at 1.92 Å (5 O), Ga at 2.05 Å (5 O)", "moved_from_there_Å": 0.17, "initial-state_shift_in_r²SCAN_eV": 0.76, "of_which_the_change_from_the_perfect_film_eV": 1.02, "absorption_in_the_perfect_film": {"cross-section_in_Mb_at_every_0.5_eV_from_528_eV": {"r²SCAN, whole hole": "0.00 0.00 0.00 0.00 0.00 0.00 0.03 0.10 0.20 0.33 0.54 0.80 1.13 1.25 1.08 0.90 0.83 0.80 0.71 0.60 0.57 0.56 0.54 0.52 0.56 0.62 0.63 0.59 0.56 0.49 0.42 0.38 0.39 0.41 0.39 0.37 0.38 0.39 0.40 0.40 0.39", "r²SCAN, half a hole": "0.00 0.00 0.00 0.00 0.00 0.01 0.04 0.10 0.17 0.28 0.41 0.58 0.90 1.17 1.09 1.01 1.02 1.04 0.96 0.84 0.77 0.74 0.66 0.61 0.66 0.73 0.74 0.77 0.74 0.65 0.51 0.46 0.49 0.50 0.46 0.45 0.46 0.47 0.47 0.46 0.45", "LAK, whole hole": "0.00 0.00 0.00 0.00 0.00 0.01 0.04 0.12 0.21 0.35 0.55 0.80 1.08 1.17 1.04 0.90 0.84 0.80 0.68 0.57 0.53 0.52 0.51 0.49 0.53 0.59 0.59 0.56 0.54 0.49 0.43 0.39 0.41 0.41 0.38 0.37 0.37 0.37 0.39 0.39 0.39"}, "peaks_in_eV_(and_Mb)": {"r²SCAN, whole hole": "534.4 (1.25), 540.7 (0.63)", "r²SCAN, half a hole": "534.6 (1.17), 541.6 (0.77), 544.3 (0.50)", "LAK, whole hole": "534.4 (1.17), 540.7 (0.60)"}, "edge_eV": {"r²SCAN, whole hole": 532.23, "r²SCAN, half a hole": 532.38, "LAK, whole hole": 532.16}, "mean_energy_eV": {"r²SCAN, whole hole": 538.78, "r²SCAN, half a hole": 539.19, "LAK, whole hole": 538.76}}, "absorption_with_the_defect": {"cross-section_in_Mb_at_every_0.5_eV_from_528_eV": {"r²SCAN, whole hole": "0.00 0.00 0.00 0.00 0.00 0.00 0.00 0.01 0.05 0.12 0.30 0.66 1.09 1.30 1.23 1.07 0.96 0.96 0.99 0.93 0.78 0.71 0.69 0.63 0.56 0.55 0.56 0.47 0.40 0.35 0.34 0.34 0.34 0.33 0.30 0.29 0.30 0.30 0.30 0.33 0.35", "r²SCAN, half a hole": "0.00 0.00 0.00 0.00 0.00 0.00 0.00 0.01 0.05 0.12 0.26 0.45 0.67 0.92 1.10 1.16 1.14 1.10 1.20 1.28 1.09 0.93 0.89 0.82 0.75 0.82 0.81 0.66 0.54 0.47 0.45 0.44 0.43 0.39 0.36 0.36 0.35 0.34 0.36 0.38 0.39", "LAK, whole hole": "0.00 0.00 0.00 0.00 0.00 0.00 0.00 0.01 0.05 0.13 0.34 0.73 1.12 1.23 1.14 1.03 0.94 0.96 0.98 0.88 0.71 0.65 0.66 0.62 0.55 0.55 0.52 0.44 0.38 0.34 0.33 0.34 0.35 0.33 0.30 0.29 0.30 0.30 0.30 0.33 0.34"}, "peaks_in_eV_(and_Mb)": {"r²SCAN, whole hole": "534.6 (1.30), 537.0 (0.99)", "r²SCAN, half a hole": "535.6 (1.16), 537.4 (1.29), 540.7 (0.84)", "LAK, whole hole": "534.4 (1.23), 536.9 (0.99)"}, "edge_eV": {"r²SCAN, whole hole": 532.9, "r²SCAN, half a hole": 532.98, "LAK, whole hole": 532.83}, "mean_energy_eV": {"r²SCAN, whole hole": 538.55, "r²SCAN, half a hole": 539.06, "LAK, whole hole": 538.52}}, "change_from_the_perfect_film_eV": {"edge": {"r²SCAN, whole hole": 0.67, "r²SCAN, half a hole": 0.6, "LAK, whole hole": 0.67}, "mean energy": {"r²SCAN, whole hole": -0.23, "r²SCAN, half a hole": -0.13, "LAK, whole hole": -0.24}}, "run_times": ["r²SCAN ground state, with core levels and field gradients, in VASP, 2 runs (179 to 180 atoms): 552 to 590 s each on 16 vCPUs (Intel Xeon).", "r²SCAN single point with a core hole, and its absorption at that density, in VASP, 2 runs (179 to 180 atoms): 2,528 to 2,768 s each on 16 vCPUs (AMD EPYC, Intel Xeon).", "r²SCAN single point with half a core hole, and its absorption at that density, in VASP, 2 runs (179 to 180 atoms): 2,254 to 2,502 s each on 16 vCPUs (AMD EPYC, Intel Xeon).", "LAK single point with a core hole, and its absorption at that density, in VASP, 2 runs (179 to 180 atoms): 2,789 to 3,354 s each on 16 vCPUs (AMD EPYC).", "LAK ground state, with core levels and field gradients, in VASP, 2 runs (179 to 180 atoms): 637 to 804 s each on 16 vCPUs (AMD EPYC)."]}